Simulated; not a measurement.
{"formula": "PaI4Cl", "space_group": "I4/m", "property": "Bader charges", "method": {"name": "r²SCAN+rVV10, with Bader's analysis of the density", "program": "our DFT code", "known_error": "In our tests on over 100 crystals, our DFT code's and VASP's mean charges of an element differed by 0.01 e in the median, and by about 0.3 e at most, in perchlorates, where our DFT code's match a calculation with all the electrons."}, "notes": ["A Bader charge is not an oxidation state: in a salt it's usually smaller, and in an alloy it also counts how the atoms share the space.", "Our own script averages the atoms' charges, and gives any maximum of the density on a bond between two like atoms of a non-metal or metalloid to those atoms.", "The values leave out spin–orbit coupling.", "The remaining notes are on the crystal's structure and ground state.", "Few compounds of Pa have been made, so a missing competing phase is likelier than usual.", "Where empty 5f levels set the gap, that in r²SCAN+rVV10 can be far narrower than a hybrid functional's, and we haven't tested it against measurement.", "With spin–orbit coupling a gap in r²SCAN+rVV10 is usually too narrow, so it needn't be nearer the real one than the gap without."], "structure": {"cell": {"a": 9.681, "c": 5.392}, "sites": [["Pa", "2a", 0, 0, 0], ["I", "8h", 0.0843, 0.2859, 0], ["Cl", "2b", 0, 0, 0.5]], "relaxed_in": "r²SCAN+rVV10", "starting_structure": "a calculated one from the Alexandria database"}, "values": {"mean_charges_e": {"Pa": 2.24, "I": -0.4, "Cl": -0.65}, "mean_basin_volumes_Å3": {"Pa": 20.2, "I": 50.1, "Cl": 32.1}}, "ground_state": {"method": "r²SCAN+rVV10", "program": "our DFT code", "energy_above_hull_meV_per_atom": 32, "magnetic_order": "none"}, "run_times": {"this_property": ["Our DFT code, r²SCAN+rVV10 single point with Bader charges (6 atoms, 160 k-points): 75 s on 4 vCPUs (Intel Xeon)."]}}